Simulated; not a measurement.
{"formula": "LiMgSbO4", "space_group": "Imma", "property": "relaxed structure and formation energy", "method": {"name": "r²SCAN", "program": "dft", "known_error": "On oxides and halides in our tests, it missed measured formation enthalpies by 0.07 eV per atom and volumes by 1% on average. Its competing phases and elements may have used any of our builds. Put on one zero, their energies agreed within 0.13 meV per atom in nine of ten, but about one magnetic run in fifty ended in another state."}, "notes": ["A learned potential took the relaxation's first steps, and DFT finished it. No distortion of lower symmetry was looked for, except any that an order of spins or orbitals brings, so the crystal may be unstable against one.", "The values with spin–orbit coupling rest on a further run, with no atom moved. All the others leave it out.", "The hull is built from a list of measured and predicted phases of these elements, in the same method. Most of those were relaxed by a learned potential and then loosely by DFT, which in a few left the potential's cell as it was.", "A label such as O1 counts that element's sites, in the structure's order.", "The formation energy is relative to bcc Li, hcp Mg, rhombohedral Sb and O₂ molecules.", "Our list of phases has no other structure of this formula, so none was compared.", "The gap in r²SCAN is typically 20 to 30% too narrow, by our tests."], "structure": {"cell": {"a": 6.015, "b": 6.136, "c": 8.593}, "sites": [["Li", "4e", 0, 0.25, 0.6473], ["Mg", "4c", 0.25, 0.25, 0.25], ["Sb", "4a", 0, 0, 0], ["O", "8h", 0, 0.0199, 0.2249], ["O", "8i", 0.2249, 0.25, 0.0022]], "relaxed_in": "r²SCAN", "before_relaxation": {"source": "a calculated one from the Alexandria database", "space_group": "Imma", "cell": {"a": 6.082, "b": 6.214, "c": 8.726}, "sites": [["Li", "4e", 0, 0.25, 0.6481], ["Mg", "4c", 0.25, 0.25, 0.25], ["Sb", "4a", 0, 0, 0], ["O", "8h", 0, 0.0197, 0.2246], ["O", "8i", 0.2258, 0.25, 0.0027]]}}, "values": {"formation_energy_eV_per_atom": -2.168, "energy_above_hull_meV_per_atom": 22, "cohesive_energy_eV_per_atom": 4.62, "band_gap_eV": 3.32, "gap_is_direct": false, "least_direct_gap_eV": 3.53, "density_g_per_cm3": 4.55, "volume_Å3_per_atom": 11.33, "magnetic_order": "none", "formation_energy_with_spin_orbit_eV_per_atom": -2.163, "band_gap_with_spin_orbit_eV": 3.33, "least_direct_gap_with_spin_orbit_eV": 3.53, "dimensions_of_bonding": 3, "is_polar": false, "nearest_neighbours_Å": {"Sb–O": 1.94, "Li–O": 1.99, "Mg–O": 2.07}, "neighbours": {"Li": "4 O (2 at 1.99 and 2 at 2.09 Å) [LiO₄ tetrahedron, angles 104 to 113°]", "Mg": "6 O (4 at 2.07 and 2 at 2.13 Å) [MgO₆ octahedron, angles 81 to 99°]", "Sb": "6 O (2 at 1.94 and 4 at 2.05 Å) [SbO₆ octahedron, angles 83 to 97°]", "O1": "1 Sb at 1.94 Å, 1 Li at 1.99 Å and 2 Mg at 2.07 Å", "O2": "2 Sb at 2.05 Å, 1 Li at 2.09 Å and 1 Mg at 2.13 Å"}, "shortest_distances_of_other_pairs_Å": {"Mg–Mg": 3.01, "Mg–Sb": 3.04, "Sb–Sb": 3.07, "Li–Sb": 3.4, "Li–Li": 3.49, "Li–Mg": 3.53}, "lowest_mixture_of_other_formulas": [{"formula": "Li3Mg2SbO6", "space_group": "C2", "share_of_atoms": 0.571, "formation_energy_eV_per_atom": -2.367, "structure_is_from": "our own calculations"}, {"formula": "MgSb2O6", "space_group": "P4_2/mnm", "share_of_atoms": 0.429, "formation_energy_eV_per_atom": -1.954, "structure_is_from": "the Materials Project"}], "energy_above_that_mixture_meV_per_atom": 22}, "notes_on_the_results": {"notes": ["Through its 4 O, Li shares corners with 6 Mg and 6 Sb. Through its 6 O, Mg shares edges with 2 Mg and 4 Sb, and corners with 6 Li. Through its 6 O, Sb shares edges with 4 Mg and 2 Sb, and corners with 6 Li.", "The relaxed crystal is itself among the listed phases, one from Alexandria.", "No moments survive from a start with parallel spins.", "The band gap is indirect, from the zone-boundary point k = (0, 0, 1) to Γ. The least direct gap lies at Γ. Here k is in the reciprocal axes of the conventional cell."]}, "run_times": {"relaxation_and_ground_state": ["The learned potential PET-MAD, first guess at the structure, which DFT may not use (14 atoms): 15 s on 4 vCPUs (AMD EPYC).", "r²SCAN single point, 3 runs (14 atoms): from 8 s (48 k-points) to 18 s (4×4×4 k-mesh, spin-polarised) on 4 vCPUs (Intel Xeon), summing to 43 s.", "r²SCAN relaxation (14 atoms, 4×4×4 k-mesh, 6 steps): 17 s on 4 vCPUs (Intel Xeon).", "r²SCAN single point with band energies, 2 runs (14 atoms, 4×4×4 k-mesh): 10 s (bands at 12 k-points) and 23 s (bands at 93 k-points) on 4 vCPUs (Intel Xeon).", "r²SCAN+SOC single point with band energies (14 atoms, 48 k-points, bands at 12 k-points): 9 s on 16 vCPUs (Intel Xeon).", "Together these used 9.6 vCPU-minutes."]}}